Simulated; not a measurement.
{"formula": "HgCdI4", "space_group": "P-4m2", "property": "band gap", "method": {"name": "HSE06, without phonons or spin–orbit coupling, but for the values that name the coupling", "program": "dft", "known_error": "In our tests on 31 oxides and halides of Zn, Cd, Ga, In, Ge, Sn or Sb, HSE06's gap was nearly always narrower than the measured one, by 0.55 eV on average."}, "notes": ["The change that spin–orbit coupling makes to the gap is from HSE06 made self-consistent with it."], "values": {"band_gap_eV": 2.48, "gap_type": "direct", "valence_top_at": "Γ", "conduction_bottom_at": "Γ", "least_direct_gap_eV": 2.48, "band_gap_with_spin_orbit_eV": 2.14, "least_direct_gap_with_spin_orbit_eV": 2.14}, "structure": {"cell": {"a": 4.391, "c": 12.59}, "sites": [["Hg", "1a", 0, 0, 0], ["Cd", "1c", 0.5, 0.5, 0.5], ["I", "2g", 0, 0.5, 0.1405], ["I", "2g", 0, 0.5, 0.6386]], "relaxed_in": "r²SCAN+rVV10", "starting_structure": "a calculated one from the Open Quantum Materials Database"}, "ground_state": {"method": "r²SCAN+rVV10", "program": "dft", "energy_above_hull_meV_per_atom": 17, "band_gap_eV": 1.88, "band_gap_with_spin_orbit_eV": 1.6, "magnetic_order": "none"}, "run_times": {"this_property": ["HSE06 single point with band energies (6 atoms, 36 k-points, bands at 2 k-points): 12 s on 16 vCPUs (AMD EPYC).", "HSE06 single point (6 atoms, 16 k-points): 7 s on 16 vCPUs (Intel Xeon).", "HSE06+SOC single point (6 atoms, 16 k-points): 22 s on 16 vCPUs (AMD EPYC).", "Together these used 11 vCPU-minutes."]}}